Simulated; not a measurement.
{"title": "On fluorinated bixbyite In₂O₃(111), with 3.4 F per nm², one In atom takes 3 CH₃ in exchange for the surface's halide", "sort": "ligand exchange", "process": "A model of a step in thermal atomic layer etching. Materials and reagents are varied systematically, so this pair needn't be a known or workable etch.", "surface": "fluorinated bixbyite In₂O₃(111), with 3.4 F per nm². The reacting atom is one of the top In atoms, chosen for its bonds to F. It starts with 3 O and 3 F as neighbours, of which no F is terminal.", "notation": "Each energy is that of its equation's right side less the left, so it's negative where energy is released. What isn't in square brackets is a gas.", "series": [{"series": "On fluorides and fluorinated surfaces, a metal atom takes 3 CH₃ in exchange for the surface's halide", "what_changes": "the surface", "here": "fluorinated bixbyite In₂O₃(111), with 3.4 F per nm²"}, {"series": "On fluorinated bixbyite In₂O₃(111), with 3.4 F per nm², one In atom takes 3 of an anionic ligand in exchange for the surface's halide", "what_changes": "the ligand", "here": "CH₃"}, {"series": "On fluorinated bixbyite In₂O₃(111), with 3.4 F per nm², one In atom takes one CH₃ after another", "what_changes": "their number", "here": 3}, {"series": "On fluorides and fluorinated surfaces, a metal atom takes as many CH₃ as its valence", "what_changes": "the surface", "here": "fluorinated bixbyite In₂O₃(111), with 3.4 F per nm²"}], "method": {"slab": "The slab was cut from the bulk crystal, with 3 trilayers, of which the lowest is held. Some of the top layer's O were each exchanged for two F, at places that were sought with the learned potential PET-MAD and ranked in r²SCAN+rVV10. Its back has the same ending, which is held too. For this record DFT relaxed all but the 43 held atoms of the slab's 126 (In₄₈O₆₆F₁₂), in a periodic cell of 14.32 by 14.32 Å at 120° (1.78 nm²) that is 27.5 Å high.", "dft": "Plane-wave PAW DFT in our DFT code, with a cutoff of 570 eV (around which the plane waves fade out), a 2×2 mesh of k-points shifted from Γ by 0.5 and 0.5 of a step, Gaussian smearing of 0.02 eV and a dipole correction. Each gas is one molecule in a box, at the same cutoff. Structures were converged on r²SCAN+rVV10's own forces, to 0.03 eV/Å unless a doubt says otherwise, by our optimiser, in which a learned potential only chooses the next point. Each energy is then a single point with a search for lower electronic states, magnetic ones included. The values in HSE06-D3(BJ), rev-vdW-DF2, RPBE and ωB97M-V are such single points on r²SCAN+rVV10's structures, and not those methods' own minima or saddles. RPBE has no dispersion term, so can put a state that dispersion binds, as it does a large adsorbed molecule, far too high.", "search": "Each changed surface was searched with the potential PET-MAD-S 1.6, learned from r²SCAN without spin, with D3(BJ) added, in 432 to 576 relaxations from random starts, short hot dynamics, ligands placed anew and hops of anions. Only forms in which every ligand is whole and bonded to the reacting atom, and no other metal atom has moved by over 1.6 Å, were counted. Those counts include a deeper search, from new starts and with more moves of anions, for the surface with 2 CH₃ on its In atom and 2 F fewer, the surface with 3 CH₃ on its In atom and 3 F fewer and the surface without its In atom and 3 F. The vacancy was also searched without the limit on moves, which gained 0.1 eV at most. More starts were then made from these states' forms and their relatives' (with other ligands, or more or fewer, on this slab or a like one), and most were first relaxed and ranked with a second learned potential. Such a start led DFT to the given form of [the surface with 3 CH₃ on its In atom and 3 F fewer]. This record's counts and times leave out that ranking, and the starts that weren't kept. Molecules' shapes and spins were searched with the learned potential OrbMol-v2. DFT relaxed the lowest one or few of each, and its own lowest is given. A lower form may exist."}, "known_errors": ["This sort missed our check against the temperatures at which chlorosilanes and TiCl₄ begin to etch fluoride powders, which tests only an order. Over 17 cases, the energy of an atom's whole removal from one flat face in r²SCAN+rVV10 put 28 of 38 like pairs (74%) in the measured order, where the mark was 75% and chance gives 50%. Those cases rest on seven slabs, and no other ligand or sort of surface was tested.", "A search with twice the effort and another seed led DFT to a form of one of the changed surfaces over 0.1 eV lower in 11 of 46 repeated cases (by up to 1.33 eV). Those repeats were made without any deeper search. On halides, slabs with 1.5 to 2.1 times the atoms changed 12 cases' energies by 0.076 eV on average (2.1% of their mean size), and by at most 0.22. VASP, on the same structures and where it found the same total moments, changed 26 cases' energies by 0.035 eV on average (1.3% of their mean size), and by at most 0.18. A finer k-mesh changed 24 cases' energies by 0.007 eV on average (0.2% of their mean size), and by at most 0.08.", "With two or more ligands on the atom, one search alone can miss a far lower form. ", "Molecules and crystals passed our check of the changes between like cases, against measured or tabulated enthalpies, which include the vibrations that these energies lack. r²SCAN+rVV10's mean errors, with their shares of the enthalpies' mean size, were 0.17 eV (5%) for 19 sublimations of halides, 0.10 eV (9%) for 13 gaseous dimers and adducts, 0.31 eV (33%) for 9 gas reactions that each exchange two to four F for Cl (half of it from InF₃ alone) and 0.33 eV (35%) for 4 reactions that form gaseous acetylacetonates. In the first two groups its values mostly lie above the enthalpies. On r²SCAN+rVV10's structures the four shares were 4, 8, 50 and 52% in HSE06-D3(BJ); 11, 10, 39 and 46% in rev-vdW-DF2; 43, 42, 41 and 53% in RPBE; 4, 5, 35 and 24% in ωB97M-V.", "Energies are electronic ones, extrapolated to no smearing, with no zero-point, thermal or entropy terms and no spin–orbit coupling. They hold for this slab and coverage, and the slab's size wasn't varied for this case.", "These are differences between minima. No barrier was calculated, nor any decomposition of the ligands, and each gas is the one written molecule, though some would condense or form larger ones."], "values": [{"quantity": "energy to take up the last ligand from its acid", "definition": "[the surface with 2 CH₃ on its In atom and 2 F fewer] + CH₄ → [the surface with 3 CH₃ on its In atom and 3 F fewer] + HF", "eV": {"r²SCAN+rVV10": 2.29, "HSE06-D3(BJ)": 2.08, "rev-vdW-DF2": 2.22, "ωB97M-V": 2.17}}, {"quantity": "energy for the atom to leave with its ligands", "definition": "[the surface with 3 CH₃ on its In atom and 3 F fewer] → [the surface without its In atom and 3 F] + In(CH₃)₃", "eV": {"r²SCAN+rVV10": 1.62, "HSE06-D3(BJ)": 1.61, "RPBE": 0.01, "ωB97M-V": 1.61}}, {"quantity": "energy for the atom to leave as its plain halide", "definition": "[the starting surface] → [the surface without its In atom and 3 F] + InF₃", "eV": {"r²SCAN+rVV10": 6.65, "HSE06-D3(BJ)": 6.17, "rev-vdW-DF2": 5.54, "RPBE": 3.88, "ωB97M-V": 6.68}, "agreement": "The 4 methods with dispersion agree on the sign, and span 1.14 eV, or 17% of r²SCAN+rVV10's value. RPBE, without dispersion, has the same sign as r²SCAN+rVV10."}, {"quantity": "energy of the whole removal from this site", "definition": "[the starting surface] + 3 CH₄ → [the surface without its In atom and 3 F] + In(CH₃)₃ + 3 HF", "eV": {"r²SCAN+rVV10": 9.39, "HSE06-D3(BJ)": 8.47, "rev-vdW-DF2": 8.08, "RPBE": 6.51, "ωB97M-V": 9.13}, "agreement": "The 4 methods with dispersion agree on the sign, and span 1.31 eV, or 14% of r²SCAN+rVV10's value. RPBE, without dispersion, has the same sign as r²SCAN+rVV10."}, {"quantity": "dimerisation energy of the product", "definition": "2 In(CH₃)₃ → (In(CH₃)₃)₂", "eV": {"r²SCAN+rVV10": -0.51, "HSE06-D3(BJ)": -0.36, "rev-vdW-DF2": -0.3, "RPBE": 0.2, "ωB97M-V": -0.4}, "agreement": "The 4 methods with dispersion agree on the sign, and span 0.21 eV, or 41% of r²SCAN+rVV10's value. RPBE, without dispersion, has the opposite sign to r²SCAN+rVV10."}, {"quantity": "energy to take up the last ligand from another reagent", "definition": "[the surface with 2 CH₃ on its In atom and 2 F fewer] + Al(CH₃)₃ → [the surface with 3 CH₃ on its In atom and 3 F fewer] + AlF(CH₃)₂", "eV": {"HSE06-D3(BJ)": 0.05, "ωB97M-V": 0.06}}, {"quantity": "energy of the whole removal from this site by that reagent", "definition": "[the starting surface] + 3 Al(CH₃)₃ → [the surface without its In atom and 3 F] + In(CH₃)₃ + 3 AlF(CH₃)₂", "eV": {"r²SCAN+rVV10": 2.88, "HSE06-D3(BJ)": 2.35, "rev-vdW-DF2": 1.77, "ωB97M-V": 2.78}}], "notes": ["In the search for the surface with 2 CH₃ on its In atom and 2 F fewer, the learned potential met a form 3.65 eV below its own lowest, in which a ligand broke up or bonded to another atom than a metal's, and which DFT didn't calculate. That form was passed over, so the state may be metastable.", "With 2 CH₃, the In atom has moved 6.3 Å from its site, and is already partly removed.", "In the search for the surface with 3 CH₃ on its In atom and 3 F fewer, the learned potential met a form 3.54 eV below the given one, in which a ligand broke up or bonded to another atom than a metal's, and which DFT didn't calculate (DFT met a form 0.11 eV lower in which a ligand was no longer bonded to the reacting atom). That form was passed over, so the state may be metastable.", "With 3 CH₃, the In atom has moved 6.3 Å from its site, and is already partly removed."], "states": {"about": "All of these are r²SCAN+rVV10's, unless a key names another method. An atom's number is its place in the cell, and a bonded neighbour is any atom within about 1.3 times the sum of the covalent radii. A slab's gap and edges are those of the whole thin slab at its k-points, surface states and underside included, so they aren't the material's own. Those points omit Γ, so they can overstate even the slab's gap, and serve only to compare states. Where a molecule has no bound empty level, its LUMO is a state of its box. The dipole is the whole cell's, and is positive where its positive end is on top. Numbers differ from state to state. Positions are those of the reacting atom, its ligands and their bonded neighbours, or of the atoms around a vacancy, with the vacuum along +z.", "each": [{"state": "the starting surface", "formula": "In₄₈O₆₆F₁₂", "bonded_neighbours_Å": {"In102": "O85 2.11, O86 2.11, O84 2.11, F122 2.22, F123 2.22, F121 2.22"}, "bonds_that_tie_it_to_the_surface_Å": {"In102": [2.11, 2.11, 2.11, 2.22, 2.22, 2.22]}, "bader_charges_e": {"In102": 2.03}, "gap_eV": {"r²SCAN+rVV10": 1.99, "HSE06-D3(BJ)": 2.96}, "band_edges_from_the_vacuum_eV": {"r²SCAN+rVV10": {"highest_filled": -7.25, "lowest_empty": -5.26}, "HSE06-D3(BJ)": {"highest_filled": -7.94, "lowest_empty": -4.98}}, "dipole_e_Å": 0.04, "positions_Å": "O84 15.99 0.97 12.30; O85 14.33 -1.93 12.30; O86 12.65 0.96 12.30; In102 14.32 0.00 13.16; F121 14.38 1.89 14.32; F122 12.66 -0.89 14.32; F123 15.92 -0.99 14.32"}, {"state": "the surface with 2 CH₃ on its In atom and 2 F fewer", "formula": "In₄₈C₂H₆O₆₆F₁₀", "other_starts_relaxed_by_dft_lie_higher_by_eV": [0.0, 0.2, 0.36, 0.36, 0.45, 0.63], "bonded_neighbours_Å": {"In102": "C125 2.13, C129 2.16, F121 2.18, O112 2.21"}, "bonds_that_tie_it_to_the_surface_Å": {"In102": [2.18, 2.21]}, "ligands'_bonds_to_metal_atoms_Å": ["CH₃: C125–In102 2.13", "CH₃: C129–In102 2.16"], "rise_from_its_starting_place_Å": 2.82, "bader_charges_e": {"In102": 1.46, "C125": -0.37, "C129": -0.39, "sum over the ligands": -0.7}, "gap_eV": {"r²SCAN+rVV10": 1.73, "HSE06-D3(BJ)": 2.74}, "dipole_e_Å": 0.65}, {"state": "the surface with 3 CH₃ on its In atom and 3 F fewer", "formula": "In₄₈C₃H₉O₆₆F₉", "other_starts_relaxed_by_dft_lie_higher_by_eV": [0.1, 0.1, 0.29, 0.35, 0.43], "bonded_neighbours_Å": {"In102": "C124 2.15, C132 2.22, C128 2.27, O112 2.23"}, "bonds_that_tie_it_to_the_surface_Å": {"In102": [2.23]}, "ligands'_bonds_to_metal_atoms_Å": ["CH₃: C124–In102 2.15", "CH₃: C128–In96 2.71, C128–In102 2.27", "CH₃: C132–In102 2.22"], "rise_from_its_starting_place_Å": 2.73, "bader_charges_e": {"In102": 1.35, "C124": -0.38, "C128": -0.47, "C132": -0.45, "sum over the ligands": -1.32}, "gap_eV": {"r²SCAN+rVV10": 1.75, "HSE06-D3(BJ)": 2.54}, "band_edges_from_the_vacuum_eV": {"r²SCAN+rVV10": {"highest_filled": -6.45, "lowest_empty": -4.7}, "HSE06-D3(BJ)": {"highest_filled": -6.96, "lowest_empty": -4.42}}, "dipole_e_Å": 0.59, "positions_Å": "In96 14.04 6.05 12.99; In102 12.56 5.45 15.90; O112 12.33 4.93 13.73; C124 12.42 3.63 17.03; H125 12.58 3.82 18.10; H126 13.18 2.93 16.68; H127 11.44 3.19 16.89; C128 14.64 6.30 15.62; H129 14.83 6.39 16.70; H130 14.83 7.30 15.23; H131 15.43 5.62 15.27; C132 10.99 7.02 15.90; H133 9.97 6.64 15.75; H134 11.17 7.88 15.24; H135 10.99 7.44 16.91"}, {"state": "CH₄", "formula": "CH₄", "bonded_neighbours_Å": {"H1": "C2 1.09"}, "bader_charges_e": {"H1": -0.01, "C2": 0.02}}, {"state": "HF", "formula": "HF", "bonded_neighbours_Å": {"H1": "F2 0.92"}, "bader_charges_e": {"H1": 0.72, "F2": -0.72}}, {"state": "the surface without its In atom and 3 F", "formula": "In₄₇O₆₆F₉", "other_starts_relaxed_by_dft_lie_higher_by_eV": [0.38, 0.4, 0.47], "bonded_neighbours_Å": {"O86": "In110 2.06, In61 2.08, In100 2.13", "O85": "In109 2.06, In59 2.08, In101 2.13", "O84": "In108 2.06, In60 2.08, In99 2.13", "F120": "In110 2.12, In101 2.21", "F121": "In109 2.12, In99 2.21", "In110": "O86 2.06, O92 2.15, O89 2.15, O117 2.16, F120 2.12", "In109": "O85 2.06, O91 2.15, O88 2.15, O119 2.16, F121 2.12", "In108": "O84 2.06, O90 2.15, O87 2.15, O118 2.16, F122 2.12"}, "gap_eV": {"r²SCAN+rVV10": 1.71, "HSE06-D3(BJ)": 2.71}, "dipole_e_Å": 0.43, "positions_Å": "O84 16.06 0.93 12.23; O85 14.26 -1.97 12.23; O86 12.65 1.04 12.23; In108 16.14 2.71 13.27; In109 15.75 -2.93 13.27; In110 11.07 0.22 13.27; F120 12.13 -1.15 14.48; F121 16.41 -1.32 14.48"}, {"state": "In(CH₃)₃", "formula": "InC₃H₉", "bonded_neighbours_Å": {"In1": "C2 2.17, C6 2.17, C10 2.17"}, "bader_charges_e": {"In1": 1.23, "C2": -0.38, "C6": -0.38, "C10": -0.38}, "homo_lumo_gap_eV": {"r²SCAN+rVV10": 4.75, "HSE06-D3(BJ)": 5.39}, "positions_Å": "In1 8.43 8.09 9.14; C2 8.42 7.05 7.24; H3 7.56 6.39 7.13; H4 8.43 7.76 6.41; H5 9.33 6.44 7.15; C6 7.10 7.49 10.75; H7 7.69 7.10 11.58; H8 6.54 8.35 11.11; H9 6.40 6.72 10.43; C10 9.79 9.75 9.46; H11 9.27 10.59 9.92; H12 10.58 9.44 10.15; H13 10.25 10.08 8.53"}, {"state": "InF₃", "formula": "InF₃", "bonded_neighbours_Å": {"In1": "F4 1.92, F3 1.92, F2 1.92"}, "bader_charges_e": {"In1": 2.05, "F4": -0.68}}, {"state": "(In(CH₃)₃)₂", "formula": "In₂C₆H₁₈", "bonded_neighbours_Å": {"In1": "C10 2.16, C2 2.16, C6 2.28, C19 2.65", "In14": "C23 2.16, C15 2.16, C19 2.28, C6 2.65"}, "bader_charges_e": {"In1": 1.25, "In14": 1.25, "C23": -0.37}}, {"state": "Al(CH₃)₃", "formula": "AlC₃H₉", "bonded_neighbours_Å": {"Al1": "C2 1.95, C10 1.95, C6 1.95"}, "bader_charges_e": {"Al1": 2.35, "C10": -0.75}}, {"state": "AlF(CH₃)₂", "formula": "AlC₂H₆F", "bonded_neighbours_Å": {"Al1": "F2 1.66, C3 1.94, C7 1.94"}, "bader_charges_e": {"Al1": 2.41, "F2": -0.89, "C7": -0.77}}]}, "run_times": ["r²SCAN+rVV10 relaxation in our DFT code, with the learned potential PET-MAD choosing the steps, 24 runs (122 to 135 atoms): 87 to 2,146 s each on 16 vCPUs (AMD EPYC, AMD EPYC 9755, Intel Xeon).", "r²SCAN+rVV10 single point in our DFT code, with a search for lower electronic states, 24 runs (122 to 135 atoms): 194 to 812 s each on 16 vCPUs (AMD EPYC, AMD EPYC 9755, Intel Xeon).", "search for low forms with the learned potential PET-MAD and D3(BJ), 9 runs (122 to 135 atoms): 1,270 to 4,579 s each on 16 vCPUs (AMD EPYC, Intel Xeon).", "search for low forms with the learned potential PET-MAD and D3(BJ) (126 atoms): 1,986 s on 32 vCPUs (AMD EPYC).", "rev-vdW-DF2 single point in our DFT code, with a search for lower electronic states, 5 runs (122 to 135 atoms): 163 to 548 s each on 16 vCPUs (AMD EPYC, AMD EPYC 9755).", "RPBE single point in our DFT code, with a search for lower electronic states, 5 runs (122 to 135 atoms): 143 to 444 s each on 16 vCPUs (AMD EPYC, AMD EPYC 9755).", "HSE06-D3(BJ) single point in our DFT code, with a search for lower electronic states, 2 runs (122 to 126 atoms): 30 to 31 s each on one H200.", "ωB97M-V single point in our DFT code, with a search for lower electronic states, 2 runs (122 to 126 atoms): 99 to 112 s each on one H200.", "HSE06-D3(BJ) single point in our DFT code, with a search for lower electronic states (132 atoms): 2,997 s on 32 vCPUs (Intel Xeon).", "ωB97M-V single point in our DFT code, with a search for lower electronic states (132 atoms): 2,735 s on 32 vCPUs (AMD EPYC).", "HSE06-D3(BJ) single point in our DFT code, with a search for lower electronic states, 2 runs (122 to 135 atoms): 34 to 39 s each on one H100.", "ωB97M-V single point in our DFT code, with a search for lower electronic states, 2 runs (122 to 135 atoms): 114 to 117 s each on one H100.", "search for a molecule's low forms with the learned potential OrbMol-v2, 7 runs (2 to 25 atoms): 12 to 102 s each on 8 vCPUs (AMD EPYC).", "r²SCAN+rVV10 relaxation of a molecule in our DFT code, with the learned potential OrbMol-v2 choosing the steps, 7 runs (2 to 26 atoms): 12 to 124 s each on 16 vCPUs (AMD EPYC).", "r²SCAN+rVV10 single point of a molecule in our DFT code, with a search for lower electronic states, 6 runs (2 to 13 atoms): 32 to 53 s each on 8 vCPUs (AMD EPYC).", "rev-vdW-DF2 single point of a molecule in our DFT code, with a search for lower electronic states, 6 runs (2 to 13 atoms): 18 to 33 s each on 8 vCPUs (AMD EPYC).", "RPBE single point of a molecule in our DFT code, with a search for lower electronic states, 6 runs (2 to 13 atoms): 9 to 19 s each on 8 vCPUs (AMD EPYC).", "HSE06-D3(BJ) single point of a molecule in our DFT code, with a search for lower electronic states, 5 runs (2 to 13 atoms): 19 to 41 s each on 8 vCPUs (AMD EPYC).", "ωB97M-V single point of a molecule in our DFT code, with a search for lower electronic states, 3 runs (2 to 5 atoms): 58 to 72 s each on 8 vCPUs (AMD EPYC).", "HSE06-D3(BJ) single point of a molecule in our DFT code, with a search for lower electronic states, 2 runs (13 to 26 atoms): 11 to 15 s each on one H200.", "ωB97M-V single point of a molecule in our DFT code, with a search for lower electronic states, 3 runs (10 to 13 atoms): 19 to 29 s each on one H200.", "r²SCAN+rVV10 single point of a molecule in our DFT code, with a search for lower electronic states (26 atoms): 69 s on 16 vCPUs (AMD EPYC).", "rev-vdW-DF2 single point of a molecule in our DFT code, with a search for lower electronic states (26 atoms): 36 s on 16 vCPUs (AMD EPYC).", "RPBE single point of a molecule in our DFT code, with a search for lower electronic states (26 atoms): 24 s on 16 vCPUs (AMD EPYC).", "ωB97M-V single point of a molecule in our DFT code, with a search for lower electronic states (26 atoms): 26 s on one H100.", "a run of our DFT code that needed more memory, 2 runs (10 to 13 atoms): 31 to 49 s each on 8 vCPUs (AMD EPYC)."]}